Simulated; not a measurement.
{"formula": "Rb2LaDyS4", "space_group": "P2/m", "property": "refractive index and optical absorption", "method": {"name": "r²SCAN+rVV10 by independent particles, moved to HSE06's gap, without excitons, local fields, phonons or spin–orbit coupling", "program": "our DFT code", "known_error": "We have no test with 4f electrons held in the core, and in our tests on 54 other crystals with direct gaps over 1.2 eV, it missed the refractive index measured below the gap by 3% on average."}, "notes": ["The 4f electrons of Dy are held in the core, so every transition from or to them is missing, and the real crystal can absorb light below these onsets. r²SCAN+rVV10 misplaces the f levels of La, so the transitions from or to them are unreliable.", "The onsets share the error of HSE06's gap. In our tests on six semiconductors with 4f electrons in the core, HSE06's gap was narrower than the measured one, mostly an edge of absorption, by 0.35 eV on average and by up to 0.6.", "The remaining notes are on the crystal's structure and ground state.", "Dy is calculated as trivalent, with its 4f electrons held in the core, so their moment and levels are left out. Its PAW file is pslibrary's, regenerated with an added f projector that was set by agreement with VASP.", "The gap in r²SCAN+rVV10 is usually too narrow, but the 4f levels that are left out, above all Pr's and Tb's, can really lie inside a wide gap, and make the real one narrower still."], "structure": {"cell": {"a": 7.224, "b": 4.164, "c": 7.979, "beta": 107.49}, "sites": [["Rb", "1a", 0, 0, 0], ["Rb", "1e", 0.5, 0.5, 0], ["La", "1f", 0, 0.5, 0.5], ["Dy", "1g", 0.5, 0, 0.5], ["S", "2m", 0.2454, 0, 0.6991], ["S", "2n", 0.2794, 0.5, 0.305]], "relaxed_in": "r²SCAN+rVV10", "starting_structure": "a calculated one from the Alexandria database"}, "values": {"refractive_index_at_long_wavelengths": 2.14, "electronic_permittivity": 4.58, "refractive_index_at_589_nm": 2.24, "refractive_index_at_589_nm_by_polarisation": {"perpendicular to the ab plane": 2.16, "along b": 2.28, "along a": 2.28}, "birefringence_at_long_wavelengths": 0.099, "birefringence_at_589_nm": 0.125, "abbe_number": 15, "onset_of_direct_absorption_at_1_per_μm_eV": 3.57, "onset_above_band_gap_eV": 0.3, "onset_of_direct_absorption_at_10_per_μm_eV": 3.83, "direct_absorption_at_589_nm_per_μm": 0, "efficiency_of_an_ideal_solar_cell_0.5_μm_thick_by_direct_absorption_percent": 1.0}, "ground_state": {"method": "r²SCAN+rVV10", "program": "our DFT code", "energy_above_hull_meV_per_atom": 12, "magnetic_order_without_4f_moments": "none"}, "notes_on_the_results": {"notes": ["Every transition is moved up by 0.57 eV, which makes the least direct gap 3.29 eV, as in HSE06. That is also its band gap, to within 0.02 eV.", "The transition across r²SCAN+rVV10's least direct gap, at Γ, is forbidden or nearly so: its Kane energy 2|p|²/m is under 0.01 eV. The first transition at that point whose mean Kane energy is 1 eV or more lies 0.49 eV higher.", "Some polarisation reaches 1 per μm at 3.53 eV, and at 3.63 eV all of them do, a spread of 0.10 eV. The first polarisation lies along b and the last at 9° from c, 90° apart.", "Up to 10 eV, the mean ε₂, smoothed by 0.1 eV, has peaks of 5.0 at 4.5 eV, 4.9 at 5.2 eV and 7.0 at 7.4 eV."]}, "run_times": {"this_property": ["Our DFT code, HSE06 single point with band energies (8 atoms, 48 k-points, bands at 5 k-points): 94 s on 16 vCPUs (Intel Xeon).", "Our DFT code, r²SCAN+rVV10 single point with independent-particle optics (8 atoms, 72 k-points, 36-point k-mesh for the optics, 90 bands, k·p interpolation between the k-points): 73 s on 4 vCPUs (Intel Xeon).", "Our DFT code, r²SCAN+rVV10 single point with independent-particle optics (8 atoms, 72 k-points, 1 k-point for the optics, 35 empty bands): 36 s on 4 vCPUs (Intel Xeon).", "Together these used 32 vCPU-minutes."]}}